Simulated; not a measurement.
{"formula": "Sc4Zn2Al5", "space_group": "P2/m", "property": "optical response and colour of a metal", "method": {"name": "r²SCAN", "program": "dft", "known_error": "In our tests on 21 metals, its reflectance near 633 nm missed the measured one by 4 percentage points in the median, but by 19 to 28 in copper, TiN and AuAl₂, and in an earlier test by 38 in VN."}, "notes": ["The spectrum is that of independent particles, without local fields or spin–orbit coupling. The free electrons' damping isn't calculated, but taken as 0.1 eV. The transitions between bands are smeared by 0.1 eV, and their lifetimes, which would smooth peaks and dips, are left out.", "A reflectance is a flat surface's at normal incidence, and the colour is that of its mirror reflection in daylight. They and ε are means over polarisations. The film is free-standing and has that mean ε, and the sunlight is AM1.5G. The sphere is far smaller than the wavelength, and a value for a range is a mean over photon energy.", "The lowest plasmon is taken as the first energy at which ε₁ rises through zero with an ε₂ under 2, or under 5 if that zero is sharp. The strongest peak of energy loss can lie far higher. Over 8 eV ε₁ often grazes zero, so the plasmon can be many eV wide, and another zero could have counted. Its energy hasn't been tested against measurement."], "structure": {"cell": {"a": 7.067, "b": 3.134, "c": 9.185, "beta": 93.9}, "sites": [["Sc", "2m", 0.2203, 0, 0.5567], ["Sc", "2m", 0.3357, 0, 0.1134], ["Zn", "2n", 0.4424, 0.5, 0.3668], ["Al", "1b", 0, 0.5, 0], ["Al", "2n", 0.0684, 0.5, 0.2951], ["Al", "2n", 0.3049, 0.5, 0.8319]], "relaxed_in": "r²SCAN", "starting_structure": "a calculated one from the Alexandria database"}, "values": {"unscreened_plasma_energy_of_free_electrons_eV": 3.79, "least_unscreened_plasma_energy_over_polarisations_eV": 3.33, "polarisation_of_plasmon_and_onset": "in the direction in which the crystal conducts best", "lowest_plasmon_eV": 14.54, "interband_onset_eV": null, "reflectance_percent": {"450 nm": 52, "550 nm": 50, "633 nm": 52, "650 nm": 52}, "permittivity_at_633_nm": {"ε1": -1.4, "ε2": 17}, "interband_ε2": {"0.5 eV": 95, "0.75 eV": 57, "1 eV": 30, "1.25 eV": 20, "1.5 eV": 17, "2 eV": 16, "3 eV": 12, "5 eV": 10}, "plasmonic_quality_−ε1/ε2_at_633_nm": 0.08, "colour_CIELAB": {"L*": 77, "a*": 2, "b*": -1, "C*": 2}, "sunlight_absorbed_by_an_opaque_piece_percent": 40, "daylight_through_a_10_nm_film_percent": 27, "width_of_hyperbolic_range_eV": 0.0, "absorption_of_a_small_sphere_in_water_um2_per_um3": {"400 to 700 nm": 17, "700 to 1350 nm": 6.6}, "mean_interband_ε2_from_800_to_2500_nm": 39}, "ground_state": {"method": "r²SCAN", "program": "dft", "energy_above_hull_meV_per_atom": 91, "magnetic_order": "none"}, "notes_on_the_results": {"notes": ["The free electrons' plasma energy is 3.79 eV (4.4 along b, 3.5 at 34° from a and 3.3 at 38° from c). The plasmon is given for light polarised in the direction in which the crystal conducts best. That polarisation's ε₁ first rises through zero at 1.81 eV, but with an ε₂ of 13 that is too damped to count as a plasmon. The lowest zero that is sharp, or has little loss, is the plasmon at 14.54 eV.", "For light polarised in the direction in which the crystal conducts best, the ε₂ of the transitions between bands is already over 1 at 0.3 eV, the lowest energy that is looked at, so no onset is given. A clear window, in which it stays under 1 just above the plasmon, is looked for only where the plasmon lies under 5 eV.", "At 633 nm, by axis, ε is −4.1 + 17i at 8° from c, −2.0 + 19i nearly perpendicular to the bc plane and 1.9 + 14i along b. Depending on the polarisation, the reflectance runs from 46 to 56%, a contrast of 10 points.", "The absorption of a small sphere of it in water has no strong, clear peak between 0.5 and 5 eV, but rises to 51 μm² per μm³ by 5 eV. The sphere's plasmon needs ε₁ near −3.5 and a small ε₂.", "From 3.48 eV to 4.76 eV, ε₁ is negative for one polarisation and positive for another, and that is the widest of several such stretches. But to count as hyperbolic it has to be larger in size than ε₂ in both, and no such range is 0.05 eV wide. Within that stretch it comes nearest at 3.76 eV, where ε is −1.5 + 13i along b and 0.88 + 10i nearly perpendicular to the bc plane."]}, "run_times": {"this_property": ["r²SCAN single point with independent-particle optics (11 atoms, 280 k-points, 140-point k-mesh for the optics, 124 bands, k·p interpolation between the k-points): 27 s on 16 vCPUs (AMD EPYC)."]}}